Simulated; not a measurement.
{"material": "amorphous C₈₀Si₂₀ at 3.101 g/cm³", "family": "covalent amorphous films", "design": {"base": "C", "second": "Si", "second_percent": 20, "third": null, "third_percent": 0, "fourth": null, "fourth_percent": 0, "packing": 105}, "nominal_atomic_percent": {"C": 80.0, "Si": 20.0}, "method": "Learned potentials (NEPs) cooled 6 melts of about 100 atoms (starting temperature 4600 to 5400 K) at 10 to 170 K/ps, at the design's density. Of several coolings of each, the amorphous one of lowest energy was annealed by the learned potential PET-MAD. The amorphous ones were 6 from NEP89. r²SCAN+rVV10 then relaxed each glass's atoms at 0 K. Springs hindered gas molecules from forming while it was hot, and where there is Si they also hinder any O from bonding to C or H. The density is an input. So fast a quench leaves far more dangling bonds than a real film has, and the composition may really crystallise or unmix. VASP then calculated the cells in r²SCAN+rVV10 at one k-point, without spin. A cell counts as relaxed if no force is over 0.15 eV/Å. A learned potential proposes how the ions follow a strain or a field, and directions in which it slides are pinned. That can leave one cell's modulus a fifth too high. The moduli are Voigt's averages, an upper bound. Neighbours are counted within 0.4 Å of the sum of their covalent radii but not across four-membered rings, and their means are over the atoms other than hydrogen. The mean bond length averages each kind of bond's median, and leaves out bonds to hydrogen. The formation energy is from the elements' crystals and molecules, whose runs had their own cutoff and k-meshes, with no correction. The electrons' responses are plain r²SCAN's. The spectrum is of independent electrons on a finer mesh, with the empty bands raised by HSE06's shift. The index is at 633 nm, from ε∞ in a finite field, with that spectrum's dispersion. A defect's absorption can pull a cell's index below √ε∞.", "check_against_measurements": {"summary": "Against measurements on deposited films, at their measured densities, this method's mean error, and its root-mean-square error in a change, were: Young's modulus 15% high and 31% (9 cases, and 4 with no value); index 31% high and 76% (10 cases, and 7 with no value); dielectric constant κ 4% low and 23% (13 cases, and 1 with no value). Over amorphous materials of all sorts, they were 1% high and 2% for 50 bond lengths, and 1% high and 13% for 53 coordination numbers. The index did no better than predicting no change. No formation energy or thermal conductivity was compared.", "properties": {"Young's modulus": {"bar": "missed, with an error in a change of 31%, against a bar of 22% and 143% for predicting no change", "least_change_taken_as_resolved": "37%"}, "dielectric constant κ": {"bar": "missed, with an error in a change of 23%, against a bar of 15% and 40% for predicting no change", "least_change_taken_as_resolved": "27%"}, "mean bond length": {"bar": "missed, with an error in a change of 2.7% among films, against a bar of 2% and 22% for predicting no change", "least_change_taken_as_resolved": "4%"}, "mean coordination number": {"bar": "missed, with an error in a change of 13% (15% among films), against a bar of 10% and 69% for predicting no change", "least_change_taken_as_resolved": "17%"}}, "failed": {"refractive index": "an error in a change of 76%, against a bar of 3.5% and 18% for predicting no change"}}, "density_g_per_cm3": {"mean": 3.101, "standard_error": 0.0, "cells": 6}, "youngs_modulus_gpa": {"mean": 427.376, "standard_error": 9.482, "cells": 6}, "mean_coordination": {"mean": 3.757, "standard_error": 0.019, "cells": 6}, "mean_bond_length_angstrom": {"mean": 1.68, "standard_error": 0.008, "cells": 6}, "formation_energy_ev_per_atom": {"mean": 0.595, "standard_error": 0.006, "cells": 6}, "pressure_gpa": {"mean": 11.483, "standard_error": 2.197, "cells": 6}, "reuss_lower_bound_on_youngs_modulus_gpa": 401.681, "neighbours": {"C": {"C": {"number": 2.829, "median_distance_angstrom": 1.506}, "Si": {"number": 0.817, "median_distance_angstrom": 1.886}}, "Si": {"C": {"number": 3.267, "median_distance_angstrom": 1.886}, "Si": {"number": 0.933, "median_distance_angstrom": 2.338}}}, "notes_on_the_results": {"remarks": ["Cell 1 gave no response to a field. Its ε∞ was very uneven or far too large, as a level in the gap can make it, and is left out.", "Cell 2 gave no response to a field. Its gap in r²SCAN is under 0.25 eV, which is too narrow for a finite field.", "Cell 3 gave no response to a field. Its gap in r²SCAN is under 0.25 eV, which is too narrow for a finite field.", "Cell 4 gave no response to a field. Its gap in r²SCAN is under 0.25 eV, which is too narrow for a finite field.", "HSE06's highest filled and lowest empty levels at Γ, which may be a defect's, lie 0.50, 0.35, 0.48, 0.44 eV apart in the cells. It puts the six levels on each side of the gap 0.52 eV further apart, on average, than r²SCAN does."]}, "run_times": ["melt and quenches on learned NEPs in LAMMPS, and an anneal on PET-MAD-S 1.6, 6 runs (100 atoms): 3,982 to 4,100 s each on 4 vCPUs (AMD EPYC).", "r²SCAN+rVV10 relaxation in VASP, 6 runs (100 atoms): 310 to 486 s each on 16 vCPUs (AMD EPYC, Intel Xeon).", "r²SCAN response to a field in VASP (100 atoms): 2,309 s on 16 vCPUs (AMD EPYC).", "r²SCAN+rVV10 force constants in VASP (100 atoms): 752 s on 16 vCPUs (AMD EPYC).", "r²SCAN+rVV10 elastic constants in VASP, 6 runs (100 atoms): 404 to 955 s each on 16 vCPUs (AMD EPYC, Intel Xeon).", "HSE06 levels in VASP, 4 runs (100 atoms): 43 to 228 s each on 16 vCPUs (AMD EPYC, Intel Xeon).", "r²SCAN optical spectrum in VASP, 4 runs (100 atoms): 189 to 366 s each on 16 vCPUs (AMD EPYC).", "r²SCAN response to a field in VASP, with no result, 3 runs: 43 to 49 s each on 16 vCPUs (AMD EPYC)."]}